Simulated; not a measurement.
{"formula": "ScHfCoZn", "space_group": "P4mm", "property": "magnetic moments under pressure", "method": {"name": "r²SCAN, from cells of slightly less and more volume with the shape and atoms relaxed, at 0 K", "program": "dft", "known_error": "In our tests of r²SCAN on three strongly magnetic metals, the net moment's fall with pressure was within 12% of the measured one in two of them, but three times too small in YFe₂, and in 29 crystals whose d ln m/d ln V was 1 or more, another meta-GGA found no magnetic order in half, and typically differed by a factor of two in the rest."}, "notes": ["The values leave out spin–orbit coupling.", "The remaining notes are on the crystal's structure and ground state.", "r²SCAN puts the magnetic metals Cr, Fe and Co too low in energy beside many of their compounds, so one that has been made can seem unstable, most of all where that element is among its competing phases.", "r²SCAN can give a metal moments that are too large, or that the real one lacks, and can choose the wrong order."], "structure": {"cell": {"a": 3.208, "c": 6.611}, "sites": [["Sc", "1a", 0, 0, 0], ["Hf", "1a", 0, 0, 0.4708], ["Co", "1b", 0.5, 0.5, 0.2485], ["Zn", "1b", 0.5, 0.5, 0.733]], "relaxed_in": "r²SCAN", "starting_structure": "a calculated one from the Alexandria database"}, "values": {"log_moment_slope_with_log_volume": 0.74, "hydrostatic_bulk_modulus_GPa": 107}, "ground_state": {"method": "r²SCAN", "program": "dft", "energy_above_hull_meV_per_atom": 60, "magnetic_order": "antiferromagnetic"}, "notes_on_the_results": {"notes": ["With 2% less and more volume (steps of 0.02 in ln V), and the shape and atoms relaxed, in the same magnetic order, the pressure changes by +2.24 and −2.05 GPa, which is a bulk modulus of 107 GPa. Each 1% of volume changes a by 0.34% and c by 0.32%.", "The integral of the spin density's size, which is 0.51 μB per atom, changes by −1.63% when squeezed and by +1.32% when stretched, so d ln m/d ln V is 0.74."]}, "run_times": {"this_property": ["r²SCAN relaxation in a fixed cell, 5 runs (8 atoms, 676 k-points, spin-polarised): from 39 s (2 steps) to 63 s (4 steps) on 16 vCPUs (Intel Xeon), summing to 4.0 min."]}}